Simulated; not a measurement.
{"film": "Ni", "face": "Ni(111)", "precursor": "NiCp(NO)", "co_reactants": ["NH3"], "abbreviations": {"CpH": "cyclopentadiene, C5H6", "Cp": "cyclopentadienyl, C5H5"}, "about": "A calculated cycle of thermal atomic layer deposition (ALD), in growth on one face of the film itself, so it says nothing of nucleation on another material. Its values are calculated, and use a measurement only where they say so. The precursor and the process may never have been tried, and volatility wasn't calculated. * marks an adsorbed species, (g) a gas and (s) a solid. Formulas show which atoms are joined, and no multiple bonds.", "caveat": "In rev-vdW-DF2's tests of this slab with Cl, CO and an adatom, a finer k-mesh than the energies' moved an energy of adsorption by up to 0.01 eV (0.8%), a wider cell (where the site was the same) by 0.007 eV (0.4%), and more held layers by 0.01 eV (0.6%), where the percentages are of those energies' mean size. r²SCAN+rVV10 makes the clean slab a stronger magnet than rev-vdW-DF2 does (0.81 μB an atom against 0.65), and can stand apart on it: counted from CH₄ and H₂, it puts a C atom 0.48 eV higher, against at most 0.13 on the pure metals without spin.", "series": ["Thermal ALD on Ni(111) with NH3, in which the metal's precursor changes", "Thermal ALD on Ni(111) from NiCp(NO), in which the co-reactant changes", "Thermal ALD from NiCp(NO) and NH3, in which the film or its face changes"], "conditions": "NiCp(NO) at 10 Pa for 2 s, then NH3 at 100 Pa for 10 s, each followed by 5 s in vacuum.", "method": {"slab": "The slab was cut from the crystal at rev-vdW-DF2's lattice (a = 3.497 Å), and is 6.1 Å thick, with its lowest 50% of atoms held. It's a magnet in rev-vdW-DF2, with up to 0.7 μB on an atom, and the learned potentials that proposed its structures take no spin.", "dft": "Plane-wave PAW DFT in our DFT code. Each adsorbed fragment and each step was calculated alone on a slab about 11 to 14 Å wide. Learned potentials proposed poses and paths, and rev-vdW-DF2 gave the structures and the adsorbates' harmonic vibrations. r²SCAN+rVV10, optB88-vdW and RPBE are single points on those. optB88-vdW is close kin to rev-vdW-DF2, so their agreement shows little. RPBE has no dispersion, and can leave a molecule unbound on those structures, which acts as a false barrier to its landing, so its kinetics means little for bulky precursors.", "network": "The steps were listed by rule: the loss of each ligand, the scissions of small fragments, chosen transfers of H and of ligands, and the ways to volatile products. A step outside that list may be faster. A metal complex or silane that any of our cycles doses is taken only in the pose in which it lands, even where a step makes it on the face. Some have a form that is lower by 0.2 to about 2 eV, so such a step can be far too slow. A larger ligand breaks down only by the one or two routes that a rough search with the learned potential PET-MAD found easiest, and takes H in one order. That choice matters: for one Ru precursor, adding other cycles' carbon fragments cut the growth 7 to 600 times, and the precursor's own deposition thousands of times.", "rates": "Harmonic transition-state theory, on the adsorbates' own modes less a saddle's lowest, with those under 50 cm⁻¹ raised to that, and ideal gases with their full entropy. There's no tunnelling, and equivalent paths count once. Diffusion and a molecule's landing in its adsorbed state are assumed to have no barrier. An atom joins or leaves a solid, with no barrier, as a bare adatom. On a flat face a lone one usually lies well above the solid, so the last ligand may leave more easily at a real step or island. A metal atom can also do so with one of the face's O, as at a kink, and in a further run with one halogen. Either can give etching, which may or may not be real. Where DFT's layers of a compound film's own elements, or of Al or Zn, gather into islands, atoms also pass straight between those and the solids, which can speed etching as well as growth, though a step's values are a lone adatom's. Other atoms first have to leave theirs.", "simulation": "Our own mean-field rate equations, with 15 sites a nm² and nothing fitted to measurements, ran from the clean face for up to 100 cycles. Residues can go on building up for thousands, so even a growth that isn't marked as still changing may later fall, or stop. By-products never return, one with a metal, Si or B but no C or H leaves no faster than its vapour pressure in that functional allows (where it isn't also a reactant, and the calculated solids and 100 Pa of O2 can make it up; RPBE's is often many powers of ten above the others', and can give false etching), and the face keeps its structure. In a cycle, residues stay on top and block the face, and a solid that their chemical potentials favour is only noted. The precursor was also run by itself, on the steps that all its cycles on this face share, and once more with its metal's carbides, nitrides, oxides and phosphides free to grow and one atomic layer of the film within reach. Any carbon of its own can also become graphite, with no barrier, in a third such run, and in no other. In those three its own O, and its N except on a nitride, are crowded as its other fragments are. No other solid has a surface of its own, so the model can miss the growth of an oxide that ends a real window. The cycles ended sooner only where they repeated exactly, or were very slow to integrate. Any others are marked as still changing if their deposit varied by over 5% plus 0.005 atoms a nm² in the last 30, unless they swing. A swing's mean can depend on the time steps. Bare foreign adatoms that are under 1e-20 a site name no solid, unless the face also holds islands of them, or bare carbon chains.", "crowding": "A fragment's binding weakens as in DFT's layers of it, or of one with the same two or more atoms other than H, and steeply beyond the densest, which a small cell can make too sharp for a large ligand. Any other, and NH3, is raised by the layer's spreading pressure times its van der Waals footprint, and if it's volatile by at most its binding. Any attraction in DFT's layers is left out, unless single atoms gather into islands. A gas with a calculated vapour pressure counts as volatile above 1e-4 Pa, a sharp switch that can itself start or stop the growth. Only this cycle's own layers lend their curves, so another cycle on this face may crowd the same fragment differently. A molecule that may lie on top of the layer takes almost no room, so one that evaporates slowly can pile up past a layer. A metal complex's saddle is raised as its reactants are, and any other by the mean of its two sides. There are no hydrogen bonds between unlike species, so NH3 and H2O are hindered too much. In 5678 of our rev-vdW-DF2 calculations of a fragment or a saddle in a layer of another, made after this rule was chosen, the mean rise was 0.52 eV, and 0.80 eV by this rule, whose mean error was 0.50 eV (77% of the rises' mean size). 40% of those layers were of O, CO, Cl or F, and 75% on pure metals. A full layer can jam, since a step's products need their whole size in it, which can give a false lack of growth. Growth can be very sensitive to those sizes: making one residue 7% smaller cut one cycle's a hundredfold, and giving fragments that differ only in H their own sizes, in place of one, moved some onsets by over 200 K, in several functionals alike. The model also assumes that H crowds only H, that bare metal atoms crowd only each other, that a co-reactant's own O, N, halogen, Si, B, Al or Zn species crowd only each other (but for O beside a halide or oxide precursor), and that all the rest crowd each other. In DFT's layers those groups do crowd each other. The assumption stands in for a real layer's defects and for reactions on top of it, so the groups' amounts can add up to more than a real face holds. One further run has a single group. Where a layer was calculated in two cells, and its lone fragment binds more strongly in the wider one than in the narrower, that gain is left out, as is any smaller repulsion."}, "checks_against_measurements": ["This model missed our pass mark against published processes (70% of each outcome right, and temperatures within 50 K, better than guessing their median and 75% in order). So did an earlier version, whose cases guided its changes. It ran at its own doses, on flat faces, and is fitted to no case, but wasn't built blind to any. Growth counted, self-limited or not, at any temperature that the paper tried, unless one foreign solid stayed favoured. The figures are rev-vdW-DF2's. Its new cases are too few for a pass. Of 6 processes that grew the metal, it grew it in 3, but all of those are just old cases with one more dose. In 6 that grew an oxide or a nitride, it grew no metal, but nothing else either. For 7 precursors, its temperatures of decomposition were a mean 219 K from the published ones (42% of the absolute temperature; +162 K with its sign), or 120 K (23%; +40 K) if their carbon can become graphite, against 85 K for guessing their median. Many of the published ones are only upper bounds, and one is disputed. On the old cases, which are no test of the changes, it grew the metal in 19 of the 24 that did (RPBE in 4, and rev-vdW-DF2 in 2 if every adsorbate crowds every other), and wrongly in 3 of the 11 that didn't. It was off by 78 K (16%; +58 K) in 18 lowest reported temperatures of growth, against 47 K for guessing, and by 267 K (50%; +255 K) in 8 of decomposition, or 126 K (24%; +37 K) with graphite, against 86 K. Temperatures outside 50 to 650 °C count as those ends, and without graphite 9 of the 15 precursors didn't decompose below 650 °C. Most of the processes that grew the metal burn the ligands of Ru, Rh or Ir, and none confirms the model's growth from a chloride, or of a silicide or an aluminide.", "The model also missed our pass mark on published processes for Co, Cu, Ni, Pt, W and four nitrides, with no silicide or aluminide among them. They were listed beforehand, but the model was then changed after runs on closely related cycles, and a few weren't calculated. In rev-vdW-DF2 it grew the metal in 13 of 15 that did (7 if every adsorbate crowds every other, and 4 in RPBE), though two of those were only a Cu precursor's own decomposition. The count stayed at 13 until more of nitrogen's steps were added, which made it 14, but that came after these results had been seen, so the gain is no test. It grew the metal in just 2 of 12 more that had been set aside as poorer tests. It grew a conducting nitride in 2 of 10 that did, and only from 450 °C. Of 28 that gave an oxide, another nitride or nothing, it wrongly grew the conductor in 11 (4 with that crowding), and nothing in 14. With O₂ or O₃ as the only co-reactant, all 12 processes of Co, Cu, Ni and W really gave oxides, but it gave the metal in 7. It was off by a mean 122 K (23% of the absolute temperature; +89 K with its sign) in 11 lowest reported temperatures of growth, most of all on the nitrides, against 79 K for guessing their median. In 11 temperatures of decomposition, many only bounds and none on Cu or Ni, it was off by 264 K (51%; +264 K), or 135 K (26%; +84 K) with graphite, against 66 K. Those figures count as 650 °C the 2 that didn't grow below that, and the 7 that didn't decompose (1 with graphite).", "Against the tabulated enthalpies of 26 whole reactions of 12 precursors (halides, carbonyls and RuO₄), for each molecule of precursor, the mean absolute error was 1.57 eV (47% of the mean size) in rev-vdW-DF2, 1.59 (47%) in r²SCAN+rVV10, 1.94 (57%) in optB88-vdW and 1.76 (52%) in RPBE. Every one was too far uphill in every method, so the methods' spread doesn't show this error. VASP repeated three of them in all but RPBE, and was a further 0.05 to 0.36 eV uphill (2% to 13% of the error). In rev-vdW-DF2, 93 differences between them of over 0.3 eV (5.1 on average) were 15% off, and 95% had the right sign. So rev-vdW-DF2 missed our pass mark (0.5 eV and 15%). For 3 that burn two precursors' ligands, the mean absolute error was 5.53 eV (8.9% of the mean size) in rev-vdW-DF2, 4.46 (7.1%) in r²SCAN+rVV10, 5.67 (9.1%) in optB88-vdW and 4.88 (7.8%) in RPBE. So rev-vdW-DF2 missed our pass mark (the same).", "Against 15 barriers of small molecules on Ru, Rh, Ir and NiAl, derived from measurements (three are those of functionals that match molecular beams, one of them RPBE), the mean absolute error was 0.41 eV (46% of the mean size) in rev-vdW-DF2, 0.50 (55%) in r²SCAN+rVV10, 0.35 (39%) in optB88-vdW and 0.16 (18%) in RPBE. On average rev-vdW-DF2 put the 7 from the gas 0.56 eV (77%) too low, the 5 splittings on the surface 0.29 eV (31%) too low and the 3 recombinations 0.28 eV (22%) too high. In rev-vdW-DF2, 29 differences between them of over 0.2 eV (0.87 on average) were 58% off, and 86% had the right sign. So rev-vdW-DF2 missed our pass mark (0.2 eV and 25%, with differences under 50% off and 85% right in sign). RPBE met it. Trends between faces are barely tested. No measured case had a halogen, a precursor or a large ligand, or was on Mo or a silicide.", "Against 9 binding energies of H, O and small molecules on Ru, Rh and Ir, derived from measurements, the mean absolute error was 0.33 eV (29% of the mean size) in rev-vdW-DF2, 0.49 (43%) in r²SCAN+rVV10, 0.33 (29%) in optB88-vdW and 0.29 (25%) in RPBE. In rev-vdW-DF2, all of them were too strong. RPBE's error is mostly that of NH₃ and two alkanes, which it binds too weakly or not at all. In rev-vdW-DF2, 7 differences between them of over 0.2 eV (0.61 on average) were 25% off, and 100% had the right sign. So rev-vdW-DF2 missed our pass mark (0.2 eV and 25%, with differences under 50% off and 85% right in sign). Trends between faces are barely tested. No measured case had a halogen, a precursor or a large ligand, or was on Mo or a compound."], "this_network": {"fragments": 83, "steps": {"with a saddle": 120, "with an estimated top": 2}, "layers": 18}, "how_steps_are_given": "Each functional's list is the reaction energy and the barrier (electronic, in eV), and log10 of the rate constant per second at 200, 300 and 400 °C. All are for the bare face, and count from reactants that lie apart, so crowding changes them. A rate is the constant times each reactant's coverage, and a landing's is for one site at its dose's pressure. The bonds and the prefactor are rev-vdW-DF2's, and the prefactor goes with the electronic barrier at 300 °C. The lists of fastest steps rank only scissions, chosen transfers and desorption, and not additions or most other reverse steps, which may be faster.", "cycle": {"simulation": "rev-vdW-DF2's at 375 °C", "outcome": "self-limited growth", "its last cycle's balance for each Ni atom, to two figures, without traces but with side reactions, which an endless supply of gas can make huge": "NiCp(NO)(g) + 48 NH3(g) → Ni(s) + 0.046 CO2(g) + 4.6 HCN(g) + 0.23 CO(g) + 72 H2(g) + 22 N2(g) + 0.65 NO(g)", "route": "One closed route along that cycle's net flows, for one unit of Ni. Others run beside it, so its net reaction needn't be the balance.", "net": {"reaction": "NiCp(NO)(g) + 5 NH3(g) → Ni(s) + 5 HCN(g) + 15/2 H2(g) + NO(g)", "electronic energy, and free energy at 200, 300 and 400 °C with each gas at 1 bar, in eV": {"rev-vdW-DF2": [11.08, 4.43, 3.41, 2.37], "r²SCAN+rVV10": [12.0, 5.34, 4.33, 3.29], "optB88-vdW": [10.46, 3.8, 2.79, 1.75], "RPBE": [10.5, 3.85, 2.83, 1.8]}, "agreement": "The functionals agree on the sign at 300 °C, where they differ by up to 1.54 eV, or 46% of its mean size.", "by_other_methods": {"about": "Enthalpy at 298 K, partly from measurement. The gases and the solid's free atoms are in each method, in Gaussians, with rev-vdW-DF2's vibrations. The atoms condense by their elements' measured enthalpies of sublimation (CRC Handbook, 2000), and a compound forms from its elements in rev-vdW-DF2. It has no spin–orbit coupling, whose lowering of a heavy atom would put deposition further downhill. No rate or simulation uses it. Against the tabulated enthalpies of 12 reductions of gaseous halides and oxides by H₂, the mean absolute error was 0.46 eV (20% of the mean size) in ωB97M-V, 0.55 (23%) in ωB97M(2) and 0.35 (15%) in CCSD(T). So ωB97M-V missed our pass mark (0.5 eV and 15%). On the 26 reactions by which the slabs' methods were checked, the mean absolute error was 0.72 eV (21% of the mean size) in ωB97M-V, 0.85 (25%) in ωB97M(2) and 0.32 (9.4%) in CCSD(T). On the 3 that burn ligands, the mean absolute error was 1.68 eV (2.7% of the mean size) in ωB97M-V, 1.68 (2.7%) in ωB97M(2) and 0.32 (2.1%) in CCSD(T) (on the 1 that gave a value). No scored case had Rh or Ir. The double hybrid ωB97M(2) can break down on Ni and Co complexes: it gives 4.0 eV for Ni(CO)4 → Ni + 4 CO, over twice CCSD(T)'s 1.9. No scored case had Co.", "enthalpy_at_25_°C_eV": {"CCSD(T)": 8.62, "ωB97M-V": 7.94, "ωB97M(2)": 9.31}}}, "doses": [{"dose": "NiCp(NO)", "sum": "NiCp(NO)(g) → Ni(s) + CCHCCHC* + 3/2 H2(g) + NO(g)", "steps": [{"step": "NiCp(NO)(g) → NiCp(NO)*", "rev-vdW-DF2": [-2.17, 0.0, 3.8, 3.8, 3.7], "r²SCAN+rVV10": [-2.57, 0.0, 3.8, 3.8, 3.7], "optB88-vdW": [-2.23, 0.0, 3.8, 3.8, 3.7], "RPBE": [-0.56, 0.0, 3.8, 3.8, 3.6]}, {"step": "NiCp(NO)* → Ni(Cp)* + NO*", "rev-vdW-DF2": [-0.26, 0.44, 8.9, 9.7, 10.3], "r²SCAN+rVV10": [-0.06, 0.52, 8.1, 9.1, 9.7], "optB88-vdW": [-0.25, 0.44, 8.9, 9.7, 10.3], "RPBE": [-0.53, 0.38, 9.6, 10.3, 10.8], "bonds_at_the_saddle": "Ni–N 2.29 Å", "log10_prefactor": 13.6}, {"step": "Ni(Cp)* → Ni* + (Cp)*", "rev-vdW-DF2": [0.13, 0.41, 8.2, 8.8, 9.2], "r²SCAN+rVV10": [0.18, 0.49, 7.2, 8.0, 8.6], "optB88-vdW": [0.22, 0.5, 7.1, 7.9, 8.5], "RPBE": [0.79, 1.14, 0.3, 2.3, 3.7], "bonds_at_the_saddle": "Ni–C 2.63 Å", "log10_prefactor": 12.3}, {"step": "(Cp)* → CHCHCHCHCH*", "rev-vdW-DF2": [0.52, 0.9, 3.6, 5.2, 6.3], "r²SCAN+rVV10": [0.49, 0.91, 3.6, 5.1, 6.3], "optB88-vdW": [0.61, 0.97, 2.9, 4.6, 5.8], "RPBE": [0.7, 1.02, 2.4, 4.2, 5.4], "bonds_at_the_saddle": "C–C 2.04 Å", "log10_prefactor": 13.2}, {"step": "CHCHCHCHCH* → CHCHCCHCH* + H*", "rev-vdW-DF2": [-0.2, 0.35, 10.6, 11.0, 11.4], "r²SCAN+rVV10": [-0.29, 0.24, 11.8, 12.1, 12.2], "optB88-vdW": [-0.19, 0.39, 10.2, 10.7, 11.1], "RPBE": [-0.16, 0.39, 10.1, 10.7, 11.1], "bonds_at_the_saddle": "C–H 1.65 Å", "log10_prefactor": 14.1}, {"step": "CHCHCCHCH* → CHCHCCHC* + H*", "rev-vdW-DF2": [0.1, 0.72, 6.6, 7.8, 8.6], "r²SCAN+rVV10": [0.14, 0.75, 6.3, 7.5, 8.4], "optB88-vdW": [0.15, 0.77, 6.0, 7.3, 8.2], "RPBE": [0.17, 0.8, 5.7, 7.0, 7.9], "bonds_at_the_saddle": "C–H 1.79 Å", "log10_prefactor": 14.1}, {"step": "CHCHCCHC* → CCHCCHC* + H*", "rev-vdW-DF2": [0.12, 0.75, 6.4, 7.6, 8.4], "r²SCAN+rVV10": [0.19, 0.8, 5.8, 7.1, 8.0], "optB88-vdW": [0.17, 0.81, 5.8, 7.1, 8.0], "RPBE": [0.2, 0.84, 5.4, 6.8, 7.8], "bonds_at_the_saddle": "C–H 1.80 Å", "log10_prefactor": 14.2}, {"step": "NO* → NO(g)", "rev-vdW-DF2": [2.66, 2.66, -10.9, -6.1, -2.8], "r²SCAN+rVV10": [2.56, 2.56, -9.8, -5.2, -2.0], "optB88-vdW": [2.6, 2.6, -10.2, -5.5, -2.3], "RPBE": [1.96, 1.96, -3.5, 0.0, 2.5], "log10_prefactor": 17.3}, {"step": "2 H* → H2*, with no saddle by assumption", "times": "3/2", "note": "Many starts of H2* fell apart as they relaxed on the learned potential PET-MAD, so the simulation lets it split and rejoin with no saddle, beside any path that has one. DFT didn't test that.", "reaction_energy_eV": {"rev-vdW-DF2": 0.82, "r²SCAN+rVV10": 0.85, "optB88-vdW": 0.79, "RPBE": 0.76}}, {"step": "H2* → H2(g)", "times": "3/2", "rev-vdW-DF2": [0.26, 0.26, 11.8, 12.2, 12.4], "r²SCAN+rVV10": [0.35, 0.35, 10.9, 11.4, 11.7], "optB88-vdW": [0.2, 0.2, 12.5, 12.7, 12.9], "RPBE": [0.0, 0.0, 13.0, 13.1, 13.1], "log10_prefactor": 14.4}, {"step": "Ni* → Ni(s)", "reaction_energy_eV": {"rev-vdW-DF2": -1.17, "r²SCAN+rVV10": -1.26, "optB88-vdW": -1.11, "RPBE": -1.05}}]}, {"dose": "NH3", "sum": "CCHCCHC* + 5 NH3(g) → 5 HCN(g) + 6 H2(g)", "steps": [{"step": "CCHCCHC* → CCHC* + CHC*", "rev-vdW-DF2": [0.48, 1.47, -1.6, 1.1, 3.0], "r²SCAN+rVV10": [0.52, 1.54, -2.3, 0.5, 2.5], "optB88-vdW": [0.52, 1.48, -1.6, 1.1, 2.9], "RPBE": [0.51, 1.53, -2.2, 0.6, 2.6], "bonds_at_the_saddle": "C–C 2.15 Å", "log10_prefactor": 14.0}, {"step": "CCHC* → CHC* + C*", "rev-vdW-DF2": [0.23, 1.26, 0.3, 2.6, 4.2], "r²SCAN+rVV10": [0.21, 1.19, 1.1, 3.3, 4.8], "optB88-vdW": [0.25, 1.28, 0.1, 2.5, 4.1], "RPBE": [0.34, 1.33, -0.3, 2.1, 3.8], "bonds_at_the_saddle": "C–C 2.03 Å", "log10_prefactor": 13.8}, {"step": "NH3(g) → NH3*", "times": "5", "rev-vdW-DF2": [-0.98, 0.0, 5.3, 5.2, 5.2], "r²SCAN+rVV10": [-1.05, 0.0, 5.3, 5.2, 5.2], "optB88-vdW": [-0.99, 0.0, 5.3, 5.2, 5.2], "RPBE": [-0.47, 0.0, 5.3, 5.2, 5.2]}, {"step": "CHC* → CH* + C*", "times": "2", "rev-vdW-DF2": [0.44, 1.3, -0.6, 1.7, 3.4], "r²SCAN+rVV10": [0.66, 1.51, -2.8, -0.1, 1.8], "optB88-vdW": [0.42, 1.31, -0.7, 1.6, 3.3], "RPBE": [0.5, 1.35, -1.1, 1.3, 3.1], "bonds_at_the_saddle": "C–C 1.96 Å", "log10_prefactor": 13.2}, {"step": "CH* → C* + H*", "times": "2", "rev-vdW-DF2": [0.43, 1.3, 0.7, 3.0, 4.5], "r²SCAN+rVV10": [0.42, 1.27, 1.0, 3.2, 4.7], "optB88-vdW": [0.48, 1.36, 0.1, 2.5, 4.1], "RPBE": [0.58, 1.43, -0.7, 1.8, 3.5], "bonds_at_the_saddle": "C–H 1.73 Å", "log10_prefactor": 14.4}, {"step": "NH3* + N* → NH2* + NH*", "times": "5", "rev-vdW-DF2": [-0.27, 0.93, 3.7, 5.1, 6.2], "r²SCAN+rVV10": [-0.42, 0.9, 4.0, 5.3, 6.3], "optB88-vdW": [-0.25, 0.94, 3.6, 5.1, 6.1], "RPBE": [-0.13, 0.98, 3.1, 4.7, 5.7], "bonds_at_the_saddle": "N–H 1.16 Å, N–H 1.55 Å", "log10_prefactor": 13.3}, {"step": "NH2* → NH* + H*", "times": "5", "rev-vdW-DF2": [-0.38, 0.74, 7.2, 8.2, 9.0], "r²SCAN+rVV10": [-0.31, 0.8, 6.5, 7.7, 8.5], "optB88-vdW": [-0.32, 0.82, 6.3, 7.5, 8.3], "RPBE": [-0.23, 0.87, 5.7, 7.0, 8.0], "bonds_at_the_saddle": "N–H 1.36 Å", "log10_prefactor": 14.7}, {"step": "NH* → H* + N*", "times": "10", "rev-vdW-DF2": [0.29, 1.37, 0.8, 3.1, 4.7], "r²SCAN+rVV10": [0.36, 1.47, -0.3, 2.2, 3.9], "optB88-vdW": [0.32, 1.43, 0.2, 2.6, 4.3], "RPBE": [0.35, 1.4, 0.5, 2.8, 4.4], "bonds_at_the_saddle": "N–H 1.39 Å", "log10_prefactor": 15.1}, {"step": "C* + N* → CN*", "times": "5", "rev-vdW-DF2": [-0.42, 1.44, -1.7, 1.0, 2.8], "r²SCAN+rVV10": [-0.78, 1.46, -1.9, 0.7, 2.6], "optB88-vdW": [-0.45, 1.45, -1.8, 0.9, 2.7], "RPBE": [-0.55, 1.4, -1.2, 1.3, 3.1], "bonds_at_the_saddle": "C–N 1.88 Å", "log10_prefactor": 13.6}, {"step": "CN* + H* → HCN*", "times": "5", "rev-vdW-DF2": [-0.07, 1.0, 3.3, 5.2, 6.5], "r²SCAN+rVV10": [0.06, 1.1, 2.3, 4.3, 5.7], "optB88-vdW": [-0.07, 1.02, 3.1, 5.0, 6.3], "RPBE": [-0.09, 1.0, 3.3, 5.2, 6.5], "bonds_at_the_saddle": "C–H 1.66 Å", "log10_prefactor": 13.9}, {"step": "HCN* → HCN(g)", "times": "5", "rev-vdW-DF2": [1.7, 1.7, -0.9, 2.2, 4.3], "r²SCAN+rVV10": [1.92, 1.92, -3.2, 0.3, 2.7], "optB88-vdW": [1.55, 1.55, 0.7, 3.5, 5.4], "RPBE": [0.83, 0.83, 8.3, 9.8, 10.8], "log10_prefactor": 17.1}, {"step": "2 H* → H2*, with no saddle by assumption", "times": "6", "values": "as above"}, {"step": "H2* → H2(g)", "times": "6", "values": "as above"}]}]}, "competing_reactions": {"fastest_steps_of_each_reactant_and_ligand": {"NiCp(NO)*": [{"step": "NiCp(NO)* → Ni(Cp)* + NO*", "values": "as above"}, {"step": "NiCp(NO)* → Ni(NO)* + (Cp)*", "note": "Its top isn't a converged saddle, but is held where a learned potential's was.", "rev-vdW-DF2": [-0.12, 6.8, 7.7, 8.4], "r²SCAN+rVV10": [-0.04, 0.76, 5.0, 6.3, 7.1], "optB88-vdW": [-0.01, 0.73, 5.3, 6.5, 7.3], "RPBE": [0.45, 1.37, -1.5, 0.9, 2.6], "log10_prefactor": 12.9}, {"step": "NiCp(NO)* → Ni(cyclo[CCHCHCHCH])(NO)* + H*", "rev-vdW-DF2": [-0.58, 0.76, 6.3, 7.5, 8.3], "r²SCAN+rVV10": [-0.47, 0.86, 5.3, 6.6, 7.6], "optB88-vdW": [-0.4, 0.89, 5.0, 6.4, 7.4], "RPBE": [0.21, 1.11, 2.7, 4.4, 5.7], "bonds_at_the_saddle": "C–H 1.61 Å", "log10_prefactor": 14.2}, {"step": "NiCp(NO)* → NiCp(NO)(g)", "rev-vdW-DF2": [2.17, 2.17, -5.4, -1.5, 1.2], "r²SCAN+rVV10": [2.57, 2.57, -9.6, -5.0, -1.7], "optB88-vdW": [2.23, 2.23, -6.1, -2.0, 0.8], "RPBE": [0.56, 0.56, 11.8, 12.7, 13.1], "log10_prefactor": 17.6}], "NH3*": [{"step": "NH3* → NH3(g)", "rev-vdW-DF2": [0.98, 0.98, 5.8, 7.3, 8.4], "r²SCAN+rVV10": [1.05, 1.05, 5.0, 6.7, 7.9], "optB88-vdW": [0.99, 0.99, 5.7, 7.3, 8.4], "RPBE": [0.47, 0.47, 11.1, 11.8, 12.2], "log10_prefactor": 15.9}, {"step": "NH3* + N* → NH2* + NH*", "values": "as above"}, {"step": "NH3* + O* → NH2* + OH*", "rev-vdW-DF2": [0.24, 1.02, 3.0, 4.7, 5.9], "r²SCAN+rVV10": [-0.02, 0.79, 5.3, 6.7, 7.6], "optB88-vdW": [0.25, 1.0, 3.1, 4.8, 6.1], "RPBE": [0.4, 1.07, 2.4, 4.3, 5.6], "bonds_at_the_saddle": "N–H 2.39 Å, H–O 0.98 Å", "log10_prefactor": 13.6}, {"step": "NH3* → NH2* + H*", "rev-vdW-DF2": [0.02, 1.26, 0.5, 2.5, 4.0], "r²SCAN+rVV10": [-0.06, 1.28, 0.3, 2.4, 3.9], "optB88-vdW": [0.07, 1.32, -0.2, 2.0, 3.5], "RPBE": [0.22, 1.45, -1.5, 0.9, 2.6], "bonds_at_the_saddle": "N–H 1.50 Å", "log10_prefactor": 13.6}], "(Cp)*": [{"step": "(Cp)* → CHCHCHCHCH*", "values": "as above"}, {"step": "(Cp)* → cyclo[CCHCHCHCH]* + H*", "rev-vdW-DF2": [0.67, 1.19, 2.2, 4.2, 5.6], "r²SCAN+rVV10": [0.68, 1.25, 1.6, 3.7, 5.1], "optB88-vdW": [0.72, 1.24, 1.6, 3.7, 5.2], "RPBE": [0.74, 1.28, 1.2, 3.4, 4.9], "bonds_at_the_saddle": "C–H 1.89 Å", "log10_prefactor": 14.7}], "NO*": [{"step": "NO* → N* + O*", "rev-vdW-DF2": [-1.03, 1.33, -0.9, 1.5, 3.2], "r²SCAN+rVV10": [-1.31, 1.22, 0.2, 2.4, 4.0], "optB88-vdW": [-1.06, 1.3, -0.6, 1.7, 3.4], "RPBE": [-0.76, 1.55, -3.2, -0.5, 1.5], "bonds_at_the_saddle": "N–O 1.67 Å", "log10_prefactor": 13.1}, {"step": "NO* → NO(g)", "values": "as above"}]}, "the_precursor_alone": {"about": "One dose and purge of the precursor on the clean face at 400 °C, in rev-vdW-DF2's simulation.", "gases_given_off_less_taken_up_per_nm2": {"H2(g)": 4.8, "NiCp(NO)(g)": -3.5, "NO(g)": 3.5, "C2H2(g)": 0.11, "CO(g)": 0.035, "N2(g)": 0.014, "CpH(g)": 0.0079}, "left_on_each_nm2": {"CCHCHC*": 1.8, "CCHCCHC*": 0.94, "CCHC*": 0.83, "CHCCHC*": 0.72}, "one_of_its_routes": "NiCp(NO)(g) → Ni(s) + CCHCCHC* + 3/2 H2(g) + NO(g)", "steps": [{"step": "NiCp(NO)(g) → NiCp(NO)*", "values": "as above"}, {"step": "NiCp(NO)* → Ni(Cp)* + NO*", "values": "as above"}, {"step": "Ni(Cp)* → Ni* + (Cp)*", "values": "as above"}, {"step": "(Cp)* → CHCHCHCHCH*", "values": "as above"}, {"step": "CHCHCHCHCH* → CHCHCCHCH* + H*", "values": "as above"}, {"step": "CHCHCCHCH* → CHCHCCHC* + H*", "values": "as above"}, {"step": "CHCHCCHC* → CCHCCHC* + H*", "values": "as above"}, {"step": "NO* → NO(g)", "values": "as above"}, {"step": "2 H* → H2*, with no saddle by assumption", "times": "3/2", "values": "as above"}, {"step": "H2* → H2(g)", "times": "3/2", "values": "as above"}, {"step": "Ni* → Ni(s)", "values": "as above"}]}, "by_thermodynamics": {"about": "Each reactant's most favourable overall reaction by itself or with the film, whatever its rate, among the calculated solids and this network's gases, by rev-vdW-DF2's free energy at 300 °C.", "NiCp(NO)": {"reaction": "NiCp(NO)(g) → Ni(s) + 13/4 C(s) + 1/2 CO2(g) + 1/2 N2(g) + 5/4 CH4(g)", "electronic energy, and free energy at 200, 300 and 400 °C with each gas at 1 bar, in eV": {"rev-vdW-DF2": [-4.15, -4.89, -5.03, -5.16], "r²SCAN+rVV10": [-4.46, -5.2, -5.34, -5.47], "optB88-vdW": [-4.29, -5.02, -5.16, -5.29], "RPBE": [-3.62, -4.35, -4.49, -4.63]}, "agreement": "The functionals agree on the sign at 300 °C, where they differ by up to 0.85 eV, or 17% of its mean size."}, "NH3": {"reaction": "NH3(g) → 3/2 H2(g) + 1/2 N2(g)", "electronic energy, and free energy at 200, 300 and 400 °C with each gas at 1 bar, in eV": {"rev-vdW-DF2": [0.84, -0.01, -0.12, -0.24], "r²SCAN+rVV10": [0.99, 0.14, 0.03, -0.09], "optB88-vdW": [0.77, -0.08, -0.19, -0.31], "RPBE": [0.8, -0.05, -0.16, -0.28]}, "agreement": "The functionals disagree on the sign at 300 °C, where they differ by up to 0.22 eV, or 176% of its mean size."}}, "decomposition_in_the_gas": {"method": "Single points in Gaussian bases in our DFT code, on PBE0-D3(BJ) structures, for the single steps that a search with the learned potential OrbMol-v2 found likeliest. Saddles have transition-state theory's rates, and bonds that break without one a ceiling, from rejoining at every collision. The rates are for 10 Pa of the vapour in 100 Pa of N2, and are forward ones alone, so less is lost where the products rejoin. Surfaces, chains and routes of several steps aren't counted, and can be far faster. Against 5 measured rates of silanes' and aluminium alkyls' eliminations at high pressure, the rates were off by a mean factor of 18.1 in ωB97M-V, 19.8 in PBE0-D3(BJ) and 86.0 in r²SCAN-D4. As free-energy barriers, in ωB97M-V, 8 differences between them of over 0.2 eV (0.68 on average) were 29% off, and 100% had the right sign. So ωB97M-V missed our pass mark (tenfold, with differences under 50% off and 85% right in sign). No transition metal's rate was checked, nor the slowing at low pressure. These rates aren't in the simulation.", "NiCp(NO)": {"fastest_at_400_°C": "NiCp(NO) → NiCp + NO", "doubts": ["Some of these results are doubtful; see the notes after them."], "log10 of a ceiling on the calculated channels' forward rate per second at 200, 300 and 400 °C": {"ωB97M-V": [-5.5, -1.3, 1.3], "PBE0-D3(BJ)": [-10.2, -5.0, -1.4], "r²SCAN-D4": [-22.2, -14.8, -9.7], "ωB97M(2)": [-17.9, -11.3, -6.7], "CCSD(T)": [-17.3, -10.8, -6.3]}, "notes_on_the_results": {"doubts": ["ωB97M-V's energy of NiCp(NO) → NiCp + NO is 108 kJ/mol below CCSD(T)'s 351 (both electronic), so the main value is unsure."]}}, "NH3": {"fastest_at_400_°C": "NH3 → NH2 + H", "log10 of a ceiling on the calculated channels' forward rate per second at 200, 300 and 400 °C": {"ωB97M-V": [-38.2, -29.6, -23.6], "PBE0-D3(BJ)": [-36.8, -28.6, -22.7], "r²SCAN-D4": [-36.3, -28.1, -22.3], "ωB97M(2)": [-38.4, -29.8, -23.8], "CCSD(T)": [-37.9, -29.4, -23.5]}}}}, "simulated_growth": {"about": "Simulated every 25 °C. Growth is the metal's atoms a nm² in the last cycle, and counts from 0.15. It's unlimited, as in chemical vapour deposition, if it's over 30 or if a dose of the precursor by itself still deposits over a quarter as much after 200 to 1,900 s of it, on the shared steps, which lack any traps or routes that this cycle's add. That deposit may then still be changing, by tenfold or more. What one reactant deposits otherwise is named at about that share, and etching is a net loss of the metal. Such rates assume an endless supply of gas. Self-limited growth needn't be saturated, since the cycle may clear the residues that stop a reactant by itself. A window is where growth is self-limited, the metal's share of the deposit is within 9 at.% of the film's, the precursor doesn't go on depositing with its residues, and no foreign solid is named. One is named only if it's favoured at the end of every dose (in unlimited growth, of the precursor's), among the elements and the incomplete set of compounds, nearly all binary, that were calculated. The face also has to hold over one atom a nm² of each of its foreign elements, even if only in whole ligands, so a solid may be favoured within a window too. Of several, the one that gains most for each of its atoms is named, though another may be more stable. All four functionals put every checked deposition from a halide, a carbonyl or RuO4 too far uphill, by about half of its enthalpy's mean size, so a lack of growth, or etching, may be false even where they agree.", "doubt": "With no Hubbard U, rev-vdW-DF2 forms NiO from its elements with a static energy of -1.50 eV, 40% less in size than r²SCAN+rVV10's -2.51, so it may miss an oxide. The precursor's carbon has no sink in the model's main runs, so any that stays shuts the face, and limits the growth by assumption. A lack of deposition by the precursor alone, or a window's upper end, is therefore no sign that it's stable. In the other limit, if its carbon can also become graphite with no barrier, which may be too easy, the precursor alone first goes on depositing at 300 °C in rev-vdW-DF2. Only bare C atoms and chains become graphite, so any other fragments can jam the face, and delay that by over 100 K. Near or below the simulated amounts of N*, DFT's layers rebuild the face or react, so their saturation is unsure, and a real face may go on reacting. Whether rev-vdW-DF2 has a window rests on which adsorbates are assumed to crowd each other.", "rev-vdW-DF2": {"outcomes": {"50 to 300 °C": "no growth of Ni, with solid C favoured", "325 to 575 °C": "self-limited growth", "600 to 650 °C": "self-limited growth; the precursor by itself deposits more if its residues can form Ni3C (which is unstable to its elements at 300 °C, and so stands for an impure film)"}, "°C": [100, 150, 200, 250, 300, 350, 400], "Ni in a cycle": [0, 0, 0, 0, 0.012, 3.5, 3.9], "Ni from the precursor alone, with no sink for its carbon": [0, 0, 0, 0, 0, 0, 0.005], "Ni from the precursor alone, if its residues can form solids, and its carbon graphite, with no barrier": [0, 0, 0, 0.007, 2.0, 4.2, 8.6], "still_changing_in_the_last_cycle": "100 °C", "C left in broken ligands by its first dose": [7.3, 8.4, 10, 12, 14, 17, 17], "at_300_°C_where_the_cycles_give_no_growth": {"left_on_each_nm2": {"N*": 4.8, "CCHCHC*": 2.6, "CHCCHC*": 1.5, "CCHC*": 0.16}, "most_limiting_step": "C* + N* → CN*, in the dose and purge of NH3. Its barrier on the bare face is 1.44 eV. Made ten times faster both ways, it raises the growth a few cycles later from 0.012 to 2.6, the most of 35 tried that pile up no residue. Over the last 20 of 200 more cycles the mean growth is 2.6 with that haste, and 0.012 without."}}, "r²SCAN+rVV10": {"outcomes": {"50 to 75 °C": "no growth of Ni, with solid NiO favoured", "100 to 325 °C": "no growth of Ni, with solid C favoured", "350 °C": "self-limited growth, with solid C favoured", "375 to 525 °C": "self-limited growth", "550 to 650 °C": "self-limited growth; the precursor by itself deposits more if its residues can form Ni3C (which is unstable to its elements at 300 °C, and so stands for an impure film)"}, "°C": [100, 150, 200, 250, 300, 350, 400], "Ni in a cycle": [0, 0, 0.0096, 0.0084, 0.022, 1.9, 3.7], "Ni from the precursor alone, with no sink for its carbon": [0, 0, 0.0073, 0, 0, 0, 0.0079], "Ni from the precursor alone, if its residues can form solids, and its carbon graphite, with no barrier": [0, 0, 0.0084, 0, 4.9, 4.8, 15], "C left in broken ligands by its first dose": [7.8, 7.5, 8.3, 11, 18, 18, 18], "at_325_°C_where_the_cycles_give_no_growth": {"left_on_each_nm2": {"N*": 5.8, "CCHCHC*": 3.0, "CHCCHC*": 0.85, "CCHCCHC*": 0.41}, "most_limiting_step": "C* + N* → CN*, in the dose and purge of NH3. Its barrier on the bare face is 1.46 eV. Made ten times faster both ways, it raises the growth a few cycles later from 0.049 to 3.7, the most of 30 tried that pile up no residue. Over the last 20 of 200 more cycles the mean growth is 3.7 with that haste, and 0.049 without."}}, "optB88-vdW": {"outcomes": {"50 to 300 °C": "no growth of Ni, with solid C favoured", "325 to 575 °C": "self-limited growth", "600 to 650 °C": "self-limited growth; the precursor by itself deposits more if its residues can form Ni3C (which is unstable to its elements at 300 °C, and so stands for an impure film)"}, "°C": [100, 150, 200, 250, 300, 350, 400], "Ni in a cycle": [0, 0, 0.0066, 0, 0.031, 3.6, 3.9], "Ni from the precursor alone, with no sink for its carbon": [0, 0, 0, 0, 0, 0, 0], "Ni from the precursor alone, if its residues can form solids, and its carbon graphite, with no barrier": [0, 0, 0, 0, 0.023, 4.1, 7.9], "C left in broken ligands by its first dose": [7.5, 9.2, 11, 12, 16, 18, 18], "at_300_°C_where_the_cycles_give_no_growth": {"left_on_each_nm2": {"N*": 6.2, "CCHCHC*": 3.5, "CHCCHC*": 0.57, "CCHCCHC*": 0.16}, "most_limiting_step": "C* + N* → CN*, in the dose and purge of NH3. Its barrier on the bare face is 1.45 eV. Made ten times faster both ways, it raises the growth a few cycles later from 0.031 to 0.12, the most of 38 tried that pile up no residue. Over the last 20 of 200 more cycles the mean growth is 0.097 with that haste, and 0.031 without."}}, "RPBE": {"outcomes": {"50 to 375 °C": "no growth of Ni, with solid C favoured", "400 °C": "no growth of Ni, with solid C favoured; the precursor by itself deposits more if its residues can form Ni3C (which is unstable to its elements at 300 °C, and so stands for an impure film)", "425 to 650 °C": "self-limited growth, with solid C favoured; the precursor by itself deposits more if its residues can form Ni3C (which is unstable to its elements at 300 °C, and so stands for an impure film)"}, "°C": [100, 150, 200, 250, 300, 350, 400], "Ni in a cycle": [0, 0, 0, 0.0052, 0.0068, 0.03, 0.11], "Ni from the precursor alone, with no sink for its carbon": [0.0054, 0, 0, 0, 0, 0.018, 0.01], "the same if its residues can form solids": [0.0054, 0, 0, 0.013, 0, 0.028, 0.25], "Ni from the precursor alone, if its residues can form solids, and its carbon graphite, with no barrier": [0.0054, 0, 0.021, 0.036, 0.24, 1.7, 7.5], "still_changing_in_the_last_cycle": "225 °C", "earlier_cycles_that_did_grow_where_the_last_doesn't,_if_ten_or_more": {"400 °C": 27}, "C left in broken ligands by its first dose": [0.032, 0.86, 4.3, 4.9, 6.8, 9.4, 8.8], "at_400_°C_where_the_cycles_give_no_growth": {"left_on_each_nm2": {"C2*": 4.5, "C*": 0.13, "CCHC*": 0.1}, "most_limiting_step": "NH3* → NH2* + H*, in the dose and purge of NH3. Its barrier on the bare face is 1.45 eV. Made ten times faster both ways, it raises the growth a few cycles later from 0.11 to 0.27, the most of 20 tried that pile up no residue. Over the last 20 of 200 more cycles the mean growth is 0.39 with that haste, and 0.11 without."}}, "rev-vdW-DF2, if every adsorbate crowds every other": {"50 to 525 °C": "no growth of Ni, with solid C favoured", "550 °C": "no growth of Ni, with solid C favoured; the precursor by itself deposits more if its residues can form Ni3C (which is unstable to its elements at 300 °C, and so stands for an impure film)", "575 to 650 °C": "self-limited growth, with solid C favoured; the precursor by itself deposits more if its residues can form Ni3C (which is unstable to its elements at 300 °C, and so stands for an impure film)"}}, "one_simulated_cycle": {"about": "Cycle 3 of rev-vdW-DF2's simulation at 375 °C, on each nm². Only the largest amounts are given.", "doses": [{"dose": "NiCp(NO)", "gases_given_off_less_taken_up": {"H2(g)": 5.1, "NiCp(NO)(g)": -3.8, "NO(g)": 2.4, "CO(g)": 0.86, "N2(g)": 0.76, "CO2(g)": 0.17, "H2O(g)": 0.12}, "left_after_its_purge": {"N*": 3.6, "CCHCHC*": 1.9, "CHCCHC*": 0.96, "CCHCCHC*": 0.77, "CCHC*": 0.65}}, {"dose": "NH3", "gases_given_off_less_taken_up": {"H2(g)": 260, "NH3(g)": -180, "N2(g)": 81, "HCN(g)": 17, "C2H2(g)": 0.0075}, "left_after_its_purge": {"N*": 3.9}}]}, "simulated_window_up_to_400_°C": {"rev-vdW-DF2": "325 to 400 °C", "r²SCAN+rVV10": "375 to 400 °C", "optB88-vdW": "325 to 400 °C", "RPBE": "none", "agreement": "The functionals disagree on whether there is one.", "rev-vdW-DF2, if every adsorbate crowds every other": "none", "what the precursor's own deposition leaves of each window if its carbon can also become graphite with no barrier": {"rev-vdW-DF2": "none", "r²SCAN+rVV10": "none", "optB88-vdW": "none"}, "caveat": "Within rev-vdW-DF2's window, a long dose of the precursor by itself favours solid C. It might go on decomposing on that solid, which the model can't show, so a real window may end far lower.", "solids_within_a_cycle": "At 375 °C rev-vdW-DF2 favours solid C after NiCp(NO), by 1.14 eV an atom; and Ni3N (which is unstable to its elements at 300 °C, and so stands for an impure film) after NH3, by 0.04 eV an atom. The model keeps such atoms on top, for another dose to remove, so a real film may be less pure, or that solid.", "self-limited growth, without the window's other conditions": {"rev-vdW-DF2": "325 to 400 °C", "r²SCAN+rVV10": "350 to 400 °C", "optB88-vdW": "325 to 400 °C", "RPBE": "none"}}}